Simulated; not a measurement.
{"formula": "CsRb2NpF8", "space_group": "I-4m2", "property": "electric field gradients and quadrupole couplings", "method": {"name": "r²SCAN+U (U = 1 eV on Np)", "program": "dft", "known_error": "In our tests on 74 crystals, none a known magnet or with a U, 83 quadrupole couplings lay typically 10% from the measured ones, but small ones can be far off, and in four salts with nearly degenerate d orbitals Fe's Mössbauer splittings were mostly 1.6 to 3 times too large."}, "notes": ["The gradients are for atoms at rest. Vzz is the tensor's principal value of largest size. A coupling is the size of eQVzz/h, for the isotope's tabulated quadrupole moment Q (Stone, IAEA, INDC(NDS)-0833, 2021). A site's number counts its element's sites in the structure's order.", "Spin–orbit coupling is left out, which can move the gradients at and beside Np. In our tests it moved some heavy elements' by next to nothing, and Bi's in Bi₂Se₃ by over half.", "The gradients are those of the magnetic state, whose order, uneven filling of the orbitals or slight distortion can give a site a gradient or an asymmetry that the structure's symmetry forbids. Where it makes a site's atoms differ, the largest is given. An NQR line leaves out the hyperfine field of that order, which would split it.", "The remaining notes are on the crystal's structure and ground state.", "The ground state's moments on neptunium are the spins alone, without the orbital moments that spin–orbit coupling brings. The real moments on neptunium, and their order, may be quite different, or they may vanish.", "r²SCAN+U can choose the wrong magnetic order, or give one to a crystal that really has none."], "caution": "The crystal's structure or ground state is in some doubt; see the notes after the results.", "structure": {"cell": {"a": 6.206, "c": 12.552}, "sites": [["Cs", "2a", 0, 0, 0], ["Rb", "2b", 0, 0, 0.5], ["Rb", "2c", 0, 0.5, 0.25], ["Np", "2d", 0, 0.5, 0.75], ["F", "16j", 0.202, 0.2926, 0.6497]], "relaxed_in": "r²SCAN+U (U = 1 eV on Np)", "starting_structure": "a calculated one from the Alexandria database"}, "values": {"sites": {"Cs": {"Vzz_1e21_V_per_m2": -7.79, "asymmetry": 0.0, "isotope": "133Cs", "quadrupole_coupling_size_MHz": 0.646, "highest_NQR_line_MHz": 0.138}, "Rb1": {"Vzz_1e21_V_per_m2": -4.0, "asymmetry": 0.0, "Vzz_axis": "along c", "isotope": "87Rb", "quadrupole_coupling_size_MHz": 12.9, "highest_NQR_line_MHz": 6.45}, "Rb2": {"Vzz_1e21_V_per_m2": 6.78, "asymmetry": 0.0, "Vzz_axis": "along c", "isotope": "87Rb", "quadrupole_coupling_size_MHz": 21.9, "highest_NQR_line_MHz": 10.9}, "Np": {"Vzz_1e21_V_per_m2": null}, "F": {"Vzz_1e21_V_per_m2": 7.12, "asymmetry": 0.19}}}, "ground_state": {"method": "r²SCAN+U", "program": "dft", "energy_above_hull_meV_per_atom": 6, "magnetic_order": "ferromagnetic", "kind_of_order_is_decided_in_this_method": false}, "notes_on_the_results": {"notes": ["In 10²¹ V/m², Vzz comes out as −18.0 (asymmetry 0.00) at Np. That isn't given as a value, since the f shell may be partly filled, and this calculation can't be relied on for which of its orbitals are filled.", "The remaining notes are on the crystal's structure and ground state.", "The magnetic order is undecided, since the lowest states are too close to rank with confidence.", "The electrons with a U may settle in several states, and this is the lowest that a search found in this cell."]}, "run_times": {"this_property": ["r²SCAN+U single point with electric field gradients (12 atoms, 144 k-points, spin-polarised): 67 s on 4 vCPUs (Intel Xeon)."]}}